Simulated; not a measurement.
{"formula": "C10H10N6", "space_group": "P-1", "property": "spin–orbit splittings at the band edges", "method": {"name": "r²SCAN with spin–orbit coupling", "program": "dft", "known_error": "In our tests on 11 semiconductors with no atom heavier than tellurium, r²SCAN's split-off energies were typically 5% under the measured ones (in Carrier and Wei, arXiv:cond-mat/0403409), while its gaps are usually too narrow, and its spin splittings have had only one test against measurement (Sakano et al., arXiv:1205.3005)."}, "notes": ["The bands, and so the gap, were made self-consistent with spin–orbit coupling, with no atom moved.", "The crystal has an inversion, which with time reversal keeps every level twofold, so no band's spins are split.", "Coordinates of k are in the reciprocal axes of the conventional cell.", "The remaining notes are on the crystal's structure and ground state.", "In a crystal of molecules, the gap in r²SCAN+rVV10 was typically 35 to 45% narrower than by G₀W₀ in our tests."], "values": {"r²SCAN_gap_without_the_coupling_eV": 4.63, "r²SCAN_gap_with_the_coupling_eV": 4.63, "valence_top_at": "near k = (−0.56, 0.21, 0.42)", "conduction_bottom_at": "near k = (0.29, 0.04, 0.25)", "valence_spin_splitting_meV": 0, "valence_spin_splitting_coefficient_α_eV_Å": 0, "conduction_spin_splitting_meV": 0, "conduction_spin_splitting_coefficient_α_eV_Å": 0}, "structure": {"cell": {"a": 7.573, "b": 7.685, "c": 9.377, "alpha": 97.59, "beta": 101.68, "gamma": 109.63}, "sites": [["C", "2i", 0.0631, 0.3313, 0.3126], ["C", "2i", 0.0877, 0.3016, 0.0451], ["C", "2i", 0.1763, 0.9304, 0.3426], ["C", "2i", 0.2128, 0.4148, 0.9775], ["C", "2i", 0.2372, 0.1978, 0.4979], ["C", "2i", 0.2713, 0.0325, 0.4899], ["C", "2i", 0.282, 0.8916, 0.8175], ["C", "2i", 0.3355, 0.5728, 0.0916], ["C", "2i", 0.4166, 0.7076, 0.721], ["C", "2i", 0.4599, 0.8805, 0.8183], ["H", "2i", -0.0283, 0.1653, 1.0012], ["H", "2i", 0.1202, 0.4534, 0.4057], ["H", "2i", 0.1714, 0.7941, 0.2907], ["H", "2i", 0.2131, 0.3878, 0.8618], ["H", "2i", 0.2402, 1.0002, 0.869], ["H", "2i", 0.2783, 0.3194, 0.587], ["H", "2i", 0.3569, 0.9933, 0.5769], ["H", "2i", 0.4538, 0.6953, 0.085], ["H", "2i", 0.399, 0.0149, 0.1234], ["H", "2i", 0.5153, 0.6454, 0.6896], ["N", "2i", 0.0908, 0.0253, 0.2631], ["N", "2i", 0.1295, 0.188, 0.3602], ["N", "2i", 0.1463, 0.7317, 0.7239], ["N", "2i", 0.1376, 0.3936, 0.1898], ["N", "2i", 0.226, 0.6164, 0.6639], ["N", "2i", 0.2911, 0.5599, 0.2209]], "relaxed_in": "r²SCAN+rVV10", "starting_structure": "a measured one from the Crystallography Open Database"}, "ground_state": {"method": "r²SCAN+rVV10", "program": "dft", "energy_above_hull_meV_per_atom": 292, "magnetic_order": "none"}, "notes_on_the_results": {"notes": ["Without the coupling, neither edge is a threefold level that lies clear of the other bands, so no split-off energy is given.", "The remaining notes are on the crystal's structure and ground state.", "Its volume ends 7% smaller than in the measured structure from which it began. The calculation leaves out thermal and zero-point expansion."]}, "run_times": {"this_property": ["r²SCAN single point, 2 runs (52 atoms): 6 s (3×3×3 k-mesh) and 19 s (100 k-points) on 16 vCPUs (AMD EPYC).", "r²SCAN single point with band energies, 3 runs (52 atoms, 3×3×3 k-mesh): from 10 s (bands at 15 k-points) to 22 s (bands at 107 k-points) on 16 vCPUs, summing to 43 s.", "r²SCAN+SOC single point with band energies (52 atoms, 3×3×3 k-mesh, with a search for the band edges over many further k-points): 17 s on 16 vCPUs (AMD EPYC).", "Together these used 23 vCPU-minutes."]}}